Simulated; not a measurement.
{"formula": "Li3Co(BO3)2", "space_group": "P-1", "property": "Bader charges", "method": {"name": "r²SCAN+U (U = 2.3 eV on Co), with Bader's analysis of the density", "program": "our DFT code", "known_error": "In our tests on over 100 crystals, our DFT code's and VASP's mean charges of an element differed by 0.01 e in the median, and by about 0.3 e at most, in perchlorates, where our DFT code's match a calculation with all the electrons."}, "notes": ["Sites are numbered by element in the order of the structure's list, and are given only where an element's atoms differ by 0.05 e or more.", "A Bader charge is not an oxidation state: in a salt it's usually smaller, and in an alloy it also counts how the atoms share the space.", "Our own script averages the atoms' charges, and gives any maximum of the density on a bond between two like atoms of a non-metal or metalloid to those atoms.", "The remaining notes are on the crystal's structure and ground state.", "In our tests on oxides, the gap in r²SCAN with a U missed measured ones by 0.5 eV on average, and was about as often too wide as too narrow.", "r²SCAN+U can choose the wrong magnetic order, or give one to a crystal that really has none."], "structure": {"cell": {"a": 4.976, "b": 6.197, "c": 7.831, "alpha": 75.05, "beta": 89.27, "gamma": 89.04}, "sites": [["Li", "2i", 0.161, 0.2564, 0.3977], ["Li", "2i", 0.1792, 0.9623, 0.7405], ["Li", "2i", 0.3226, 0.0967, 0.0759], ["Co", "2i", 0.3526, 0.4477, 0.7369], ["B", "2i", 0.166, 0.6753, 0.093], ["B", "2i", 0.3422, 0.831, 0.4278], ["O", "2i", 0.1147, 0.3203, 0.9101], ["O", "2i", 0.1991, 0.9897, 0.3152], ["O", "2i", 0.2346, 0.7242, 0.5938], ["O", "2i", 0.2852, 0.5125, 0.2279], ["O", "2i", 0.3072, 0.8271, 0.9737], ["O", "2i", 0.3908, 0.2242, 0.6058]], "relaxed_in": "r²SCAN+U (U = 2.3 eV on Co)", "starting_structure": "a calculated one from the Alexandria database"}, "values": {"mean_charges_e": {"Li": 0.9, "Co": 1.71, "B": 2.41, "O": -1.54}, "charges_of_unlike_sites_e": {"O1": -1.43, "O2": -1.65, "O3": -1.5, "O4": -1.46, "O5": -1.65, "O6": -1.53}, "mean_basin_volumes_Å3": {"Li": 3.0, "Co": 9.6, "B": 1.5, "O": 15.8}}, "ground_state": {"method": "r²SCAN+U", "program": "our DFT code", "energy_above_hull_meV_per_atom": 75, "magnetic_order": "antiferromagnetic"}, "run_times": {"this_property": ["Our DFT code, r²SCAN+U single point with Bader charges (48 atoms, 96 k-points, spin-polarised): 2.7 min on 16 vCPUs (Intel Xeon)."]}}